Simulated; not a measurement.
{"fragment": "SiH3CH3", "formula": "SiCH6", "covered_by": "Cl*, 14 in the cell, or 9.2 a nm²", "face": "TaSi₂(10-12)", "about": "Part of a network of reactions for the thermal atomic layer deposition of TaSi2 on itself. The slab was cut from the crystal at rev-vdW-DF2's lattice (a = 4.800, c = 6.586 Å), and is 7.6 Å thick, with its lowest 52% of atoms held and Si outermost. In rev-vdW-DF2 it had the lowest surface energy of 24 endings of 6 low-index faces that aren't polar, each in its smallest cell, at chemical potentials midway between those of the film's equilibria with its two neighbouring solids. In rev-vdW-DF2's tests of this slab with Cl, CO and an adatom, a finer k-mesh than the energies' moved an energy of adsorption by up to 0.009 eV (0.6%), a wider cell (where the site was the same) by 0.01 eV (0.7%), and more held layers by 0.06 eV (3.8%), where the percentages are of those energies' mean size.", "method": "Plane-wave PAW DFT in our DFT code. rev-vdW-DF2 made the structures and vibrations, from starts that learned potentials proposed, and r²SCAN+rVV10, optB88-vdW and RPBE are single points on those structures. optB88-vdW is close kin to rev-vdW-DF2, so their agreement shows little. RPBE has no dispersion, so it binds large fragments too weakly, to the slab and to each other. A star marks what is adsorbed. Energies are electronic, with no zero-point energy unless they say so. PET-MAD ran with D3 dispersion. The slab is Ta27Si60, with its lowest 45 atoms held, in a cell of 1.53 nm² by 27.5 Å, with a dipole correction. Its k-mesh is 2×2 shifted for structures and 3×3 shifted for energies, which are extrapolated from a Gaussian smearing of 0.2 eV. Each energy had a search for lower electronic states. rev-vdW-DF2's also tested for a magnet, and the other methods have spin only where it found one. In a bond or a structure the slab's atoms are marked (s) and the layer's (l), and z is from the slab's highest atom under the layer alone. Atoms count as bonded within 1.22 times the sum of their covalent radii plus 0.1 Å, and hollows of different stacking aren't told apart. Wavenumbers are with the slab held still, so by the reduced mass the stretch of a bond to one of its atoms is too low, by up to about half where that atom is much the lighter. The layer is held still too, so the stretch of a heavy atom's bond to one of its light atoms can be several times too low. The layer's copies are spectators, and whatever the equation names is added to them. Every structure has that same count, which stay whole on the slab but are arranged anew, and its energy is taken against the layer alone, as its own search arranged it, which needn't be the lowest way. What is added can squeeze the spectators into the rest of a small cell, which can cost more than on a wide face at this coverage. Only a metal atom that is added, bare or in a complex, may bond to spectators, and not if one of its ligands is their like. Any other bond to one counts as another species, and so as another step. Whether such a layer would form, or last at a process's temperature, isn't tested here.", "the_layer_alone_in_rev-vdW-DF2": {"copies_by_their_bonds": {"Cl to 1 Si and 1 Ta": 8, "Cl to 1 Si": 6}, "it_rebuilds_the_face": "It moves atoms of the slab by up to about 1.4 Å."}, "known_errors": ["Against 9 binding energies of H, O and small molecules on Ru, Rh and Ir, derived from measurements, the mean absolute error was 0.33 eV (29% of the mean size) in rev-vdW-DF2, 0.49 (43%) in r²SCAN+rVV10, 0.33 (29%) in optB88-vdW and 0.29 (25%) in RPBE. In rev-vdW-DF2, all of them were too strong. RPBE's error is mostly that of NH₃ and two alkanes, which it binds too weakly or not at all. In rev-vdW-DF2, 7 differences between them of over 0.2 eV (0.61 on average) were 25% off, and 100% had the right sign. So rev-vdW-DF2 missed our pass mark (0.2 eV and 25%, with differences under 50% off and 85% right in sign). Trends between faces are barely tested. No measured case had a halogen, a precursor or a large ligand, or was on Mo or a compound.", "That check is of clean faces. Among spectators only two values were checked, water's binding among O on Ru and CO's barrier to burning among O on Rh (with 0.44 of a layer, against the measured 0.5), and the mean absolute error was 0.18 eV (20% of the mean size) in rev-vdW-DF2, 0.33 (37%) in r²SCAN+rVV10, 0.18 (21%) in optB88-vdW and 0.27 (30%) in RPBE. These are too few for a pass.", "A lower arrangement may exist. A fragment that is no step's reactant has seldom had such a start.", "Of 161 random states and tops on covered faces, a search twice as long from another seed found one lower by over 0.1 eV for 29 (18%), by 1.12 eV at most, and only a higher one for 25. It found one for 1 of the 2 that had none.", "In 14 random cases with no spin in the narrower cells, VASP's r²SCAN+rVV10 gave the saddles' heights over their two ends within 0.008 eV of this program's on average (1.0% of their mean size), and 0.04 eV at worst."], "search": "The learned potential PET-MAD relaxed 112 starts, and then 64 changes to the lowest. The starts brought the free molecule down onto the layer or into a hole in it, or took its poses from the clean face, so a lower form may lie behind a barrier. Some were set aside, as one of the slab's atoms left its site (8 starts); it broke up (1 start). Another learned potential relaxed the lowest again. DFT relaxed 5 of the proposed structures.", "reaction": "SiH3CH3(g) → SiH3CH3*", "its_energy_eV": {"covered": {"rev-vdW-DF2": -0.26, "r²SCAN+rVV10": -0.25, "optB88-vdW": -0.36, "RPBE": 0.13, "range": "0.49 eV, 196% of their mean size (0.11 eV without RPBE)", "signs": "differ, but only by RPBE's"}}, "in_rev-vdW-DF2": {"bonded": "it lies clear of the slab", "bonds_to_the_slab_Å": "none, and the nearest contact is 4.35 Å", "own_bonds_Å": {"C1–H2": 1.1, "C1–H3": 1.1, "C1–H4": 1.1, "C1–Si5": 1.88, "Si5–H6": 1.5, "Si5–H7": 1.49, "Si5–H8": 1.5}, "bader_charge_e": 0.01, "bader_charges_e": {"C1": -0.71, "H2": 0.01, "H3": 0.02, "H4": 0.01, "Si5": 2.66, "H6": -0.66, "H7": -0.67, "H8": -0.66}, "work_function_eV": {"the_layer_alone": 5.46, "with_it": 5.48}, "wavenumbers_cm-1": "26 33 53 59 75 97 206 507 509 681 855 858 912 929 933 1242 1406 1409 2144 2148 2157 2952 3024 3031", "to_the_nearest_spectators_Å": ["H2–Cl(l) 2.97", "H2–Cl(l) 3.28", "H6–Cl(l) 3.49"], "structure_Å": "C1 0.00 0.00 3.75; H2 -0.31 -0.03 2.70; H3 -0.90 -0.10 4.38; H4 0.45 0.99 3.95; Si5 1.22 -1.38 4.13; H6 2.48 -1.21 3.34; H7 1.58 -1.38 5.58; H8 0.63 -2.71 3.79; Cl(l) -0.57 1.03 -0.06; Cl(l) -2.67 -2.00 1.55; Cl(l) 3.79 -3.45 1.01"}, "notes": ["On the clean face it relaxed to SiHCH3* + 2 H*."], "doubts": ["Some of these results are doubtful; see the notes after them."], "notes_on_the_results": {"doubts": ["SiH3CH3*, with the layer, moves an atom of the slab by about 1.41 Å, so it doesn't simply lie on the face as that was cut.", "The layer itself may not last. In rev-vdW-DF2 a structure of it in which one of the slab's atoms left its site lay 0.32 eV lower, and was set aside."]}, "run_times": ["a search for a fragment's layers with the learned potential PET-MAD (108 atoms): 3,490 s on 16 vCPUs (AMD EPYC).", "anneals by molecular dynamics, and relaxations with a learned potential, and not DFT (101 atoms): 125 s on one shared H100.", "relaxations with a learned potential, and not DFT, 2 runs (101 to 109 atoms): 1 s each on one shared H100.", "rev-vdW-DF2 relaxation of a slab in our DFT code, 9 runs (101 to 109 atoms): 120 to 597 s each on 16 vCPUs (AMD EPYC, Intel Xeon).", "rev-vdW-DF2 single point on a slab in our DFT code, with a search for lower electronic states, 4 runs (101 to 109 atoms): 53 to 532 s each on 16 vCPUs (AMD EPYC).", "a search for a fragment's poses with the learned potential PET-MAD (95 atoms): 370 s on 16 vCPUs (AMD EPYC).", "a search for a fragment's poses among spectators with the learned potential PET-MAD (109 atoms): 1,163 s on 16 vCPUs (Intel Xeon).", "r²SCAN+rVV10 single point on a slab in our DFT code, with a search for lower electronic states, 2 runs (101 to 109 atoms): 284 to 435 s each on 16 vCPUs (AMD EPYC, Intel Xeon).", "optB88-vdW single point on a slab in our DFT code, with a search for lower electronic states, 2 runs (101 to 109 atoms): 88 to 117 s each on 16 vCPUs (AMD EPYC).", "RPBE single point on a slab in our DFT code, with a search for lower electronic states, 2 runs (101 to 109 atoms): 80 to 97 s each on 16 vCPUs (AMD EPYC).", "rev-vdW-DF2 force constants of an adsorbate by finite differences in our DFT code, 2 runs (109 atoms): 547 to 739 s each on 16 vCPUs (AMD EPYC)."]}